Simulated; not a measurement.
{"formula": "AgIn3P2Se2", "space_group": "P-4m2", "property": "orbital make-up of the electronic states", "method": {"name": "r²SCAN+rVV10, with Löwdin's projections of the states", "program": "our DFT code", "known_error": "In our tests on 61 crystals, our DFT code and VASP agreed within 0.05 eV on a centre and 1 point on a share nine times in ten, but another choice of orbitals often changes a share by 10 to 60% of itself, and typically moves a centre by 0.1 eV, or by 0.3 for an early metal's d and 0.7 for a metal's p."}, "notes": ["Our DFT code projects the states on free atoms' orbitals, made orthogonal by Löwdin's method, and our own script averages over energy, so counts and shares are approximate.", "A shell's centre is the mean energy of the middle 80% of its filled states, over all its element's atoms, and its marks are the means around their 10% and 90% points. Its count includes its share of the bonds, so a formally empty shell has one too.", "The shares of the highest filled and the lowest empty state are means over any states that are degenerate with them. Those within 0.3 eV can differ, since a flatter band nearby can outweigh that state.", "These states are calculated without spin–orbit coupling, which would split In 5p and Se 4p.", "The remaining notes are on the crystal's structure and ground state.", "r²SCAN+rVV10 puts Cu's and Ag's filled d levels too high, so such a compound's gap is typically 0.6 to 1.1 eV too narrow, and can close."], "caution": "Some of these results are doubtful; see the notes after them.", "values": {"filled_shells": {"Ag 4d": {"electrons_per_atom": 9.8, "centre_eV": -3.25, "lower_mark_eV": -4.2, "upper_mark_eV": -1.4}, "In 5s": {"electrons_per_atom": 1.0, "centre_eV": -6.37, "lower_mark_eV": -11.6, "upper_mark_eV": -3.5}, "In 5p": {"electrons_per_atom": 1.6, "centre_eV": null, "lower_mark_eV": null, "upper_mark_eV": -1.7}, "P 3p": {"electrons_per_atom": 3.9, "centre_eV": -3.0, "lower_mark_eV": -5.9, "upper_mark_eV": -1.3}, "Se 4p": {"electrons_per_atom": 4.7, "centre_eV": -2.86, "lower_mark_eV": -5.2, "upper_mark_eV": -0.7}}, "shares_within_0.3_eV_of_the_valence_band_top_percent": {"Se 4p": 61, "Ag 4d": 22, "P 3p": 13, "In 5p": 2, "the rest": 3}, "shares_within_0.3_eV_of_the_conduction_band_bottom_percent": {"In 5s": 42, "Se 4p": 9, "P 3p": 5, "In 5p": 2, "Ag 4d": 1, "the rest": 41}, "shares_of_the_highest_filled_state_percent": {"Se 4p": 56, "P 3p": 22, "Ag 4d": 19, "In 5p": 1, "the rest": 2}, "shares_of_the_lowest_empty_state_percent": {"In 5s": 46, "Se 4p": 4, "In 5p": 1, "Ag 4d": 1, "the rest": 47}}, "structure": {"cell": {"a": 4.173, "c": 12.184}, "sites": [["Ag", "1a", 0, 0, 0], ["In", "1d", 0, 0, 0.5], ["In", "2f", 0.5, 0.5, 0.2598], ["P", "2g", 0, 0.5, 0.3796], ["Se", "2g", 0, 0.5, 0.8686]], "relaxed_in": "r²SCAN+rVV10", "starting_structure": "a calculated one, made by putting other elements into a structure from the Materials Project or the Crystallography Open Database and relaxing it with the learned potential PET-OMat"}, "ground_state": {"method": "r²SCAN+rVV10", "program": "our DFT code", "energy_above_hull_meV_per_atom": 12, "magnetic_order": "none"}, "notes_on_the_results": {"notes": ["Part of In 5p lies far down, among the s bands, which pull its lower mark down to −11.8 eV, and can pull its centre too, which comes out at −4.85 eV, so neither is given as a value.", "Energies are from the valence-band top, and states are counted down to −12 eV, or −17 for In 5s, In 5p, P 3p and Se 4p. A shell may have gaps between its marks, so its centre is a mean and needn't be a level. Weight in a distant band can pull a mark far out, and the centre too.", "At the conduction-band bottom the band is so light that few k-points lie near it, so the shares within 0.3 eV of it may be off by 10 points.", "The rest of the states lies in shells that aren't named, such as most elements' outer s, or in no orbital, as between the atoms. At the conduction-band bottom it is so large that the named shells are a poor description. Most metals' empty p shells aren't projected on, so their neighbours' counts and shares take in part of that weight."]}, "run_times": {"this_property": ["Our DFT code, r²SCAN+rVV10 single point with density of states (8 atoms, 147 k-points, 845-point k-mesh for the density of states): 26 s on 16 vCPUs (AMD EPYC)."]}}